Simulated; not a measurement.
{"formula": "KAuI2", "space_group": "R-3m", "property": "orbital make-up of the electronic states", "method": {"name": "r²SCAN+rVV10, with Löwdin's projections of the states", "program": "our DFT code", "known_error": "In our tests on 61 crystals, our DFT code and VASP agreed within 0.05 eV on a centre and 1 point on a share nine times in ten, but another choice of orbitals often changes a share by 10 to 60% of itself, and typically moves a centre by 0.1 eV, or by 0.3 for an early metal's d and 0.7 for a metal's p."}, "notes": ["Our DFT code projects the states on free atoms' orbitals, made orthogonal by Löwdin's method, and our own script averages over energy, so counts and shares are approximate.", "A shell's centre is the mean energy of the middle 80% of its filled states, over all its element's atoms, and its marks are the means around their 10% and 90% points. Its count includes its share of the bonds, so a formally empty shell has one too.", "Energies are from the valence-band top, and states are counted down to −12 eV, or −17 for K 3p and I 5p. A shell may have gaps between its marks, so its centre is a mean and needn't be a level. Weight in a distant band can pull a mark far out, and the centre too.", "The shares of the highest filled and the lowest empty state are means over any states that are degenerate with them. Those within 0.3 eV can differ, since a flatter band nearby can outweigh that state.", "These states are calculated without spin–orbit coupling, which would split Au 5d and I 5p.", "The remaining notes are on the crystal's structure and ground state.", "In our tests on compounds of Rh, Ir, Pd, Pt or Au with oxygen or a halogen, the gap in r²SCAN+rVV10 was typically 30 to 50% narrower than HSE06's, which may itself be too wide.", "With spin–orbit coupling a gap in r²SCAN+rVV10 is usually too narrow, so it needn't be nearer the real one than the gap without."], "caution": "Some of these results are doubtful; see the notes after them.", "values": {"filled_shells": {"K 3p": {"electrons_per_atom": 6.0, "centre_eV": -12.87, "lower_mark_eV": -13.0, "upper_mark_eV": -12.7}, "Au 5d": {"electrons_per_atom": 9.8, "centre_eV": -1.76, "lower_mark_eV": -3.3, "upper_mark_eV": -0.6}, "I 5p": {"electrons_per_atom": 5.5, "centre_eV": -1.42, "lower_mark_eV": -3.4, "upper_mark_eV": -0.3}}, "shares_within_0.3_eV_of_the_valence_band_top_percent": {"I 5p": 71, "Au 5d": 27, "the rest": 2}, "shares_within_0.3_eV_of_the_conduction_band_bottom_percent": {"I 5p": 20, "Au 5d": 7, "the rest": 72}, "shares_of_the_highest_filled_state_percent": {"I 5p": 75, "Au 5d": 25, "the rest": 1}, "shares_of_the_lowest_empty_state_percent": {"I 5p": 17, "Au 5d": 8, "the rest": 76}}, "structure": {"cell": {"a": 5.335, "c": 25.043}, "sites": [["K", "3a", 0, 0, 0], ["Au", "3b", 0, 0, 0.5], ["I", "6c", 0, 0, 0.3982]], "relaxed_in": "r²SCAN+rVV10", "starting_structure": "a calculated one from the Alexandria database"}, "ground_state": {"method": "r²SCAN+rVV10", "program": "our DFT code", "energy_above_hull_meV_per_atom": 158, "magnetic_order": "none"}, "notes_on_the_results": {"notes": ["The highest energy at which K 3p holds most of the states is −12.82 eV, and the next band begins 0.75 eV above that.", "The rest of the states lies in shells that aren't named, such as most elements' outer s, or in no orbital, as between the atoms. At the conduction-band bottom it is so large that the named shells are a poor description. Most metals' empty p shells aren't projected on, so their neighbours' counts and shares take in part of that weight."]}, "run_times": {"this_property": ["Our DFT code, r²SCAN+rVV10 single point with density of states (4 atoms, 6×6×6 k-mesh, 12×12×12 k-mesh for the density of states): 10 s on 16 vCPUs (AMD EPYC)."]}}